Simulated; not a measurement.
{"formula": "Nb5S8", "space_group": "P312", "property": "relaxed structure and formation energy", "method": {"name": "r²SCAN+rVV10", "program": "our DFT code", "known_error": "On layered crystals in our tests, it missed measured formation enthalpies by 0.08 eV per atom and volumes by 1.9% on average. Its competing phases and elements may have used any of our builds. Put on one zero, their energies agreed within 0.13 meV per atom in nine of ten, but about one magnetic run in fifty ended in another state."}, "notes": ["A learned potential took the relaxation's first steps, and DFT finished it. No distortion of lower symmetry was looked for, except any that an order of spins or orbitals brings, so the crystal may be unstable against one.", "The hull is built from a list of measured and predicted phases of these elements, in the same method. Most of those were relaxed by a learned potential and then loosely by DFT, which in a few left the potential's cell as it was.", "In our tests the cohesive energies of 22 transition metals missed by 0.4 eV per atom on average, and a compound carries its elements' errors in proportion.", "The states at the Fermi level are averaged over about 0.1 eV.", "A label such as Nb1 counts that element's sites, in the structure's order.", "The formation energy is relative to bcc Nb and orthorhombic S₈.", "The relaxed crystal is itself among the listed phases, one from the Materials Project.", "r²SCAN+rVV10 can give a metal moments that are too large, or that the real one lacks, and can choose the wrong order."], "caution": "Some of these results are doubtful; see the notes after them.", "structure": {"cell": {"a": 5.78, "c": 24.923}, "sites": [["Nb", "1a", 0, 0, 0], ["Nb", "2g", 0, 0, 0.1278], ["Nb", "2g", 0, 0, 0.3805], ["Nb", "2h", "1/3", "2/3", 0.1261], ["Nb", "2h", "1/3", "2/3", 0.2544], ["Nb", "2h", "1/3", "2/3", 0.3815], ["Nb", "2i", "2/3", "1/3", 0.1269], ["Nb", "2i", "2/3", "1/3", 0.3805], ["S", "6l", 0.0001, 0.3333, 0.6829], ["S", "6l", 0.3334, 0.0014, 0.5574], ["S", "6l", 0.3349, 0.0011, 0.0639], ["S", "6l", 0.3349, 0.0021, 0.1901]], "relaxed_in": "r²SCAN+rVV10", "before_relaxation": {"source": "a calculated one from the Materials Project", "space_group": "P312", "cell": {"a": 5.825, "c": 25.387}, "sites": [["Nb", "1a", 0, 0, 0], ["Nb", "2g", 0, 0, 0.1263], ["Nb", "2g", 0, 0, 0.3765], ["Nb", "2h", "1/3", "2/3", 0.1245], ["Nb", "2h", "1/3", "2/3", 0.2516], ["Nb", "2h", "1/3", "2/3", 0.3774], ["Nb", "2i", "2/3", "1/3", 0.1253], ["Nb", "2i", "2/3", "1/3", 0.3764], ["S", "6l", 0.001, 0.3343, 0.686], ["S", "6l", 0.3333, 0.0014, 0.5625], ["S", "6l", 0.3342, 0.0013, 0.0633], ["S", "6l", 0.335, 0.0014, 0.1874]]}}, "values": {"formation_energy_eV_per_atom": -1.333, "energy_above_hull_meV_per_atom": 12, "cohesive_energy_eV_per_atom": 5.83, "band_gap_eV": 0.0, "states_at_fermi_level_per_eV_per_atom": 0.28, "unenhanced_sommerfeld_coefficient_mJ_per_K2_per_mol_of_atoms": 0.65, "density_g_per_cm3": 4.98, "volume_Å3_per_atom": 18.49, "magnetic_order": "ferrimagnetic", "kind_of_order_is_decided_in_this_method": false, "net_moment_μB_per_formula_unit": 0.38, "dimensions_of_bonding": 2, "is_polar": false, "nearest_neighbours_Å": {"Nb–S": 2.46}, "neighbours": {"Nb1": "6 S at 2.50 Å [NbS₆ octahedron, angles 84 to 96°]", "Nb2, Nb4 and Nb6": "6 S at 2.46 to 2.51 Å and 7 Nb at 3.17 to 3.34 Å [NbS₆ trigonal prism]", "Nb3, Nb7 and Nb8": "6 S at 2.47 to 2.49 Å and 6 Nb at 3.34 Å [NbS₆ trigonal prism]", "Nb5": "6 S (3 at 2.48 and 3 at 2.51 Å) and 2 Nb at 3.17 and 3.20 Å [NbS₆ octahedron, angles 84 to 96°]", "S1, S3 and S4": "4 Nb at 2.48 to 2.51 Å", "S2": "3 Nb (1 at 2.46 and 2 at 2.47 Å)"}, "lowest_mixture_of_other_formulas": [{"formula": "Nb3S5", "space_group": "P1", "share_of_atoms": 0.615, "formation_energy_eV_per_atom": -1.335, "structure_is_from": "the Materials Project"}, {"formula": "Nb2S3", "space_group": "P6_322", "share_of_atoms": 0.385, "formation_energy_eV_per_atom": -1.361, "structure_is_from": "our own calculations"}], "energy_above_that_mixture_meV_per_atom": 12}, "notes_on_the_results": {"notes": ["Through its 6 S, each Nb shares faces with 0 to 2 Nb, edges with 0 to 6 Nb, and corners with 0 to 12 Nb (Nb–S–Nb 134 to 135°).", "The strongest bonds, judged by their lengths, form layers, and the shortest contact between those is S–S at 3.44 Å.", "An estimate puts this formula's other structure higher. It rests on a stored DFT result in ABINIT's r²SCAN, shifted by a fit to the scale of our DFT code's r²SCAN+rVV10. Only the shift depends on a structure that a learned potential relaxed. The nearest is in space group C2/m, and is estimated to lie about 40 meV per atom higher.", "The magnetic order is undecided, since the lowest states are too close to rank with confidence."]}, "run_times": {"relaxation_and_ground_state": ["The learned potential PET-MAD, first guess at the structure, which DFT may not use (39 atoms): 13 s on 4 vCPUs (Intel Xeon).", "Our DFT code, r²SCAN+rVV10 single point, 7 runs (39 atoms, spin-polarised): from 27 s (16 k-points) to 7.2 min (48 k-points, light settings) on 4 vCPUs, summing to 24 min.", "Our DFT code, r²SCAN+rVV10 single point, 9 runs (light settings): from 18 s (39 atoms, 75 k-points) to 3.1 min (78 atoms, 48 k-points, spin-polarised) on 16 vCPUs, summing to 14 min.", "Our DFT code, r²SCAN+rVV10 single point, 3 runs (48 k-points, spin-polarised, light settings): from 4 s (39 atoms) to 7 s (78 atoms) on one H100 GPU, summing to 15 s.", "Our DFT code, r²SCAN+rVV10 relaxation, 7 runs (spin-polarised): from 1.7 min (39 atoms, 120 k-points, 2 steps) to 3.6 min (39 atoms, 120 k-points, 4 steps) on 16 vCPUs, summing to 18 min.", "Our DFT code, r²SCAN+rVV10 relaxation (39 atoms, 162 k-points, spin-polarised, 4 steps): 6 s on one H100 GPU.", "Our DFT code, r²SCAN+rVV10 single point with band energies (39 atoms, 162 k-points, bands at 46 k-points, spin-polarised): 6 s on one H100 GPU.", "Together these used 10 vCPU-hours and 27 s of an H100."]}}